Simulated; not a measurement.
{"formula": "Al3O3N", "space_group": "R-3m", "property": "Seebeck coefficient against doping and temperature", "of": {"carriers": "electrons"}, "method": {"name": "Boltzmann equation at a constant relaxation time, on HSE06's bands with spin–orbit coupling, as our own script fitted them to its levels and r²SCAN's", "program": "The DFT code and BoltzTraP2 26.3.1", "known_error": "In our only tests with gaps over 1 eV in r²SCAN, on three oxides and TiCoSb, whose gaps reach 2.2 eV, it fell short of all 14 measured coefficients, typically by a third."}, "notes": ["BoltzTraP2 interpolated the bands from 168 k-points that symmetry leaves distinct, and misses further points near the edges by about 1 meV.", "Each mass is that of one parabolic band with as many electrons and the same conductivity or Seebeck coefficient.", "The values without an axis are for grains of all orientations side by side.", "While one sign of carrier conducts, the coefficient depends on how the relaxation time changes with energy, and not on its length. The second set of values has scattering in proportion to the density of states, which in doped crystals missed measurements by more, nearly always falling short, and sometimes had the wrong sign.", "The highest power factor is sought among the dopings of 10¹⁷ to 10²¹ per cm³ that give the coefficient the carriers' own sign, and leave the Fermi level within 0.5 eV of the gap.", "Doping only moves the Fermi level in the static crystal's bands, which is crude at 10²¹ per cm³. Phonon drag and polarons are left out, and whether the crystal can be so doped or so heated isn't calculated.", "The remaining notes are on the crystal's structure and ground state.", "The gap in r²SCAN is typically 20 to 30% too narrow, by our tests."], "caution": "Some of these results are doubtful; see the notes after them.", "values": {"net_doping_per_cm3": [1e+18, 1e+19, 1e+20, 1e+21], "seebeck_coefficient_microvolt_per_K": {"300 K": [-368, -181, -53, null], "600 K": [-458, -264, -100, null], "900 K": [-512, -316, -138, null]}, "seebeck_coefficient_with_scattering_by_density_of_states_microvolt_per_K": {"300 K": [-319, -141, -32, null], "600 K": [-409, -218, -66, null], "900 K": [-462, -267, -97, null]}, "seebeck_coefficient_by_axis_microvolt_per_K": {"a": {"300 K": [-368, -181, -53, null], "600 K": [-458, -264, -100, null], "900 K": [-512, -316, -139, null]}, "c": {"300 K": [-368, -181, -53, null], "600 K": [-458, -264, -100, null], "900 K": [-511, -315, -138, null]}}, "conductivity_over_relaxation_time_1e18_per_ohm_m_s": {"300 K": [0.073, 0.73, 6.9, null], "600 K": [0.071, 0.71, 6.8, null], "900 K": [0.069, 0.69, 6.7, null]}, "conductivity_over_relaxation_time_by_axis_1e18_per_ohm_m_s": {"a": {"300 K": [0.075, 0.75, 7.1, null], "600 K": [0.073, 0.73, 7.0, null], "900 K": [0.071, 0.71, 6.9, null]}, "c": {"300 K": [0.07, 0.69, 6.5, null], "600 K": [0.068, 0.67, 6.4, null], "900 K": [0.066, 0.65, 6.3, null]}}, "fermi_level_above_the_conduction_band_bottom_eV": {"300 K": [-0.04, 0.03, 0.2, null], "600 K": [-0.15, -0.02, 0.19, null], "900 K": [-0.27, -0.08, 0.17, null]}, "conductivity_mass_in_electron_masses": {"300 K": [0.38, 0.39, 0.41, null], "600 K": [0.39, 0.4, 0.42, null], "900 K": [0.41, 0.41, 0.42, null]}, "seebeck_mass_in_electron_masses": {"300 K": [0.38, 0.38, 0.39, null], "600 K": [0.38, 0.38, 0.39, null], "900 K": [0.38, 0.39, 0.39, null]}, "highest_power_factor_over_relaxation_time_1e10_W_per_m_K2_s": {"300 K": 2.5, "600 K": 7.1, "900 K": 13}, "doping_at_that_power_factor_per_cm3": {"300 K": 2e+19, "600 K": 6e+19, "900 K": 1e+20}, "seebeck_coefficient_at_that_power_factor_microvolt_per_K": {"300 K": -130, "600 K": -132, "900 K": -136}, "gap_of_these_bands_eV": 5.85}, "structure": {"cell": {"a": 5.617, "c": 13.954}, "sites": [["Al", "3a", 0, 0, 0], ["Al", "6c", 0, 0, 0.3675], ["Al", "9d", 0.5, 0, 0.5], ["O", "18h", 0.1579, 0.8421, 0.0826], ["N", "6c", 0, 0, 0.2376]], "relaxed_in": "r²SCAN", "starting_structure": "a calculated one from the Materials Project"}, "ground_state": {"method": "r²SCAN", "program": "dft", "energy_above_hull_meV_per_atom": 57, "magnetic_order": "none"}, "notes_on_the_results": {"notes": ["The bands are r²SCAN's, corrected by a fit to HSE06's own levels at 53 k-points. Near the edges the fit misses a point that is left out of it by about 1 meV, on average.", "The bands have a gap of 5.85 eV, against a gap of 4.99 eV in r²SCAN with spin–orbit coupling.", "Within 0.3 eV of their bottom, the conduction bands have minima at Γ (one valley).", "A null Seebeck coefficient at one doping is where the Fermi level would lie over 0.5 eV beyond the gap, which wasn't calculated."]}, "run_times": {"this_property": ["r²SCAN+SOC single point with band energies, 4 runs (14 atoms, 4×4×4 k-mesh): from 7 s (bands at 10 k-points) to 15 s (bands at 102 k-points) on 16 vCPUs (AMD EPYC), summing to 41 s.", "r²SCAN+SOC single point with band energies (14 atoms, 4×4×4 k-mesh, bands at 3 k-points): 9 s on 4 vCPUs (AMD EPYC).", "Gaussian-process model of a hybrid's correction to the bands, 3 runs: 1 s each on 4 vCPUs (AMD EPYC), summing to 3 s.", "HSE06+SOC single point with band energies, 2 runs (14 atoms, 50 k-points, light settings): 56 s (bands at 19 k-points) and 64 s (bands at 24 k-points) on 16 vCPUs (AMD EPYC).", "BoltzTraP2, band interpolation and Boltzmann transport (14 atoms, 7 bands, 168 irreducible k-points): 4 s on 4 vCPUs (AMD EPYC).", "BoltzTraP2, band interpolation and search for valleys (14 atoms, 7 bands, 168 irreducible k-points): 3 s on 4 vCPUs (AMD EPYC).", "Together these used 44 vCPU-minutes."]}}